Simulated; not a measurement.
{"subject": "AlN with Se on 6.25% of the N sites (3.0×10²¹ cm⁻³)", "series": ["Dopants on 6.25% of the N sites of AlN (3.0×10²¹ cm⁻³)", "Se on N in AlN"], "host": {"name": "AlN", "space_group": "P6_3mc", "conventional_vectors_ang": {"a": [3.107, 0.0, 0.0], "b": [-1.554, 2.691, 0.0], "c": [0.0, 0.0, 4.979]}, "about": "Its lattice was relaxed beforehand in our DFT code, with r²SCAN.", "conduction_edge_at": "Γ", "valence_edge_at": "Γ"}, "cell": {"about": "One neutral dopant in a periodic cell with the undoped lattice, so the dopants form an ordered array, all of them substitutional, with no pairs, clusters or compensating defects. It doesn't show whether so much can be dissolved, or how much of it would be active in a real sample. In particular, one neutral dopant can't form a negative DX centre by taking another's electron.", "formula": "Al16N15Se", "nearest_dopants_apart_ang": 6.2, "vectors_ang": [[3.107, -5.382, 0.0], [-6.214, 0.0, 0.0], [0.0, 0.0, -9.958]]}, "structure": {"method": "r²SCAN in VASP 6.6.1 (our patched build), on a k-mesh of 4×4×4, shifted off Γ, with our own optimiser. PBEsol first relaxed 6 starts with no symmetry in a cell of 72 atoms: the dopant on its site, with its neighbours moved out or in, with a bond broken in either of two ways, and shaken. r²SCAN then relaxed the lowest few there, each with the symmetry that it nearly had, and the best once more with no symmetry and a bond stretched. The lowest, and up to three others that might be lower at this concentration, were then relaxed in this cell. A form with less symmetry is taken only if it's lower by about 0.03 eV. In r²SCAN, a dopant whose valence differs from the replaced atom's began with a moment, and unless one is given lost it, or was lower without it. A hybrid's own relaxation, which wasn't run, might trap a carrier that this leaves free.", "site": "N site, beside 4 Al", "point_group": "3m", "keeps_the_site's_symmetry": true, "dopant's_move_ang": 0.03, "bonds_ang": ["Al 2.263", "Al 2.263", "Al 2.263", "Al 2.310"], "moment_bohr_magnetons": 1.0, "the_replaced_atom's_bonds_ang": ["Al 1.888", "Al 1.888", "Al 1.888", "Al 1.900"], "atoms_near_the_dopant_ang": ["Se 0.000 0.000 0.000", "Al 0.000 2.122 0.786", "Al 1.837 -1.061 0.786", "Al -1.837 -1.061 0.786", "Al 0.000 0.000 -2.310"], "notes": ["The dopant's neighbours lie only 2.54 Å from the next dopant's, so this structure and its levels may be peculiar to this array."]}, "lattice_strain": {"method": "r²SCAN in VASP 6.6.1 (our patched build): the doped cell's stress, less the undoped cell's and corrected for the plane waves' cutoff and the forces left on its atoms, over the host's stiffness. This is the strain that would free the cell, to first order, averaged over the dopant's orientations. It includes the free carriers' own effect. The bands below are at the undoped lattice, and the gap's further change is the undoped host's under this strain, in r²SCAN.", "known_error": "Against measured lattices, for 17 dopants in Si, Ge, diamond, GaAs, GaSb and two oxides, the median error in the strain over the dopants' density was 0.25 Å³, or 9%, with every sign right, which passed our check. In those oxides, Nb's in SrTiO₃ was 1% too large, and Sn's in In₂O₃ 37% too small. It has no layered host.", "mean_linear_strain_percent": 1.843, "by_axis_percent": {"across c": 1.66, "along c": 2.21}, "linear_strain_over_the_dopants'_density_ang3": 6.14, "gap's_further_change_eV": -0.477}, "bands": {"method": "Each method is a self-consistent run in VASP 6.6.1 (our patched build) on the structure above, with a Gaussian smearing of 0.08 eV and no spin–orbit coupling. Our own script unfolds its orbitals by projecting them on the host's Bloch states. A doped cell's band edge is where most of the weight of the host's edge state has gone, so the dopant's own states may lie in the gap beyond it. Where the dopant splits degenerate states, an edge or valley is the mean of those that fold onto one k-point of the cell. Changes are from the same cell with no dopant, and an edge's own shift is against the mean potential at the cores of the host's atoms beyond the dopant's neighbours. A share on an atom is that of the weight within all the atoms' spheres. Carriers count as free where over half of their orbital (or 35%, if that gives a whole number of them) lies on the host's few states nearest the edge, or nearly all on its nearest dozen, and the edge itself holds some. Two filled orbitals that share one such state evenly count as one. The plane waves reach 430 eV, with the PAW files Al_GW, N_GW and Se_GW. Levels are from the doped cell's valence edge, and their ranges are over the k-points that were run. The dopant's own are the states with over a quarter of their weight on it, within the energies that were looked at. For these levels, an edge that isn't well defined is taken as the undoped cell's, aligned by the potential at the cores, or, in a cell with no free carriers or partly filled band, as its lowest empty level, if that is higher.", "known_error": "Which of a dopant's carriers are bound, and its own levels, weren't checked against measurements, and one dopant in a cell can't be a mixture of charge states. Mo on 6.25% of In₂O₃'s In sites has no free electrons here in HSE06, though measured Mo-doped films have 2 to 5×10²⁰ cm⁻³. In our tests on F in ZnO and Al in Si, a cutoff of 620 eV with finer grids moved the meta-GGAs' change of gap, Fermi level and mass by at most 1%. For Al in 54 atoms of Si, a finer k-mesh moved HSE06's by 3%, 1% and under 1%. The array's shape matters. For 147 dopants in two shapes of cell, scaled to one concentration, r²SCAN's change of gap differed by a median of 0.012 eV (28% of it), and for one in ten by over 0.04 eV, or more than its own size.", "HSE06, a screened hybrid": {"k_mesh": "3×3×3, through Γ", "spin": "It was started with a moment, and the array's moments are all parallel. An edge's level is the two spins' mean.", "outcome": "It gives no free carriers.", "moment_bohr_magnetons": {"cell": 1.0, "in_the_dopant's_sphere": 0.0, "in_its_neighbours'": 0.23}, "undoped_gap_eV": 5.584, "conduction_edge": {"note": "It isn't well defined, since the dopant spreads its weight over levels that lie well apart.", "split_in_the_minority_spin_between": [{"shift_eV": -0.608, "weight_percent": 46}, {"shift_eV": 0.569, "weight_percent": 40}]}, "valence_edge": {"shift_eV": 0.074, "weight_kept_percent": 87, "on_the_dopant_percent": 13.0, "split_in_the_majority_spin_between": [{"shift_eV": -1.299, "weight_percent": 8}, {"shift_eV": 0.06, "weight_percent": 87}], "minority_spin_over_majority_eV": 0.027}, "gap_between_the_cell's_filled_and_empty_bands_at_the_k_points_run_eV": 1.521, "impurity_bands_in_the_gap": [{"spin": "majority", "range_at_its_few_k_points_eV": [-0.25, 0.57], "on_the_dopant_percent": 37, "on_its_neighbours_percent": 10, "can_hold_electrons": 1}, {"spin": "minority", "range_at_its_few_k_points_eV": [-0.24, 0.61], "on_the_dopant_percent": 37, "on_its_neighbours_percent": 10, "can_hold_electrons": 1}, {"spin": "majority", "range_at_its_few_k_points_eV": [2.56, 3.38], "on_the_dopant_percent": 1, "on_its_neighbours_percent": 38, "can_hold_electrons": 1}], "dopant's_own_levels": [{"shell": "p", "spin": "majority", "range_at_its_few_k_points_eV": [-0.53, -0.17], "on_the_dopant_percent": 30}, {"shell": "p", "spin": "minority", "range_at_its_few_k_points_eV": [-0.49, -0.15], "on_the_dopant_percent": 29}, {"shell": "p", "spin": "majority", "range_at_its_few_k_points_eV": [0.3, 0.57], "on_the_dopant_percent": 39}, {"shell": "p", "spin": "minority", "range_at_its_few_k_points_eV": [0.34, 0.61], "on_the_dopant_percent": 38}], "energies_looked_at_eV": [-0.6, 9.0], "notes": ["Its k-mesh is too coarse to give a wide band's mean level or filling, and may part one such band into several entries."]}, "r²SCAN, a meta-GGA": {"k_mesh": "6×6×6, shifted off Γ", "spin": "It was started with a moment, and the array's moments are all parallel. An edge's level is the two spins' mean.", "outcome": "It gives no free carriers.", "moment_bohr_magnetons": {"cell": 1.0, "in_the_dopant's_sphere": 0.0, "in_its_neighbours'": 0.23}, "undoped_gap_eV": 4.882, "conduction_edge": {"note": "It isn't well defined, since the dopant spreads its weight over levels that lie well apart.", "split_in_the_minority_spin_between": [{"shift_eV": -0.525, "weight_percent": 50}, {"shift_eV": 0.616, "weight_percent": 37}]}, "valence_edge": {"shift_eV": 0.056, "weight_kept_percent": 89, "on_the_dopant_percent": 11.0, "minority_spin_over_majority_eV": 0.024}, "gap_between_the_cell's_filled_and_empty_bands_at_the_k_points_run_eV": 1.139, "impurity_bands_in_the_gap": [{"spin": "majority", "mean_eV": 0.15, "range_eV": [-0.27, 0.51], "filled_percent": 100, "on_the_dopant_percent": 35, "on_its_neighbours_percent": 11, "can_hold_electrons": 1}, {"spin": "minority", "mean_eV": 0.19, "range_eV": [-0.26, 0.55], "filled_percent": 100, "on_the_dopant_percent": 35, "on_its_neighbours_percent": 11, "can_hold_electrons": 1}, {"spin": "majority", "mean_eV": 2.91, "range_eV": [2.37, 3.16], "filled_percent": 100, "on_the_dopant_percent": 1, "on_its_neighbours_percent": 38, "can_hold_electrons": 1}], "dopant's_own_levels": [{"shell": "p", "lies": "in the gap", "spin": "majority", "mean_eV": 0.03, "range_eV": [-0.78, 0.51], "filled_percent": 100, "on_the_dopant_percent": 33}, {"shell": "p", "lies": "in the gap", "spin": "minority", "mean_eV": 0.07, "range_eV": [-0.49, 0.55], "filled_percent": 100, "on_the_dopant_percent": 33}], "energies_looked_at_eV": [-0.5, 8.3]}, "TASK, a meta-GGA made for band gaps": {"k_mesh": "6×6×6, shifted off Γ", "spin": "It was started with a moment, and the array's moments are all parallel. An edge's level is the two spins' mean.", "outcome": "It gives no free carriers.", "moment_bohr_magnetons": {"cell": 1.0, "in_the_dopant's_sphere": 0.0, "in_its_neighbours'": 0.26}, "undoped_gap_eV": 5.876, "conduction_edge": {"note": "It isn't well defined, since the dopant spreads its weight over levels that lie well apart.", "split_in_the_minority_spin_between": [{"shift_eV": -0.819, "weight_percent": 39}, {"shift_eV": 0.564, "weight_percent": 47}]}, "valence_edge": {"shift_eV": 0.058, "weight_kept_percent": 89, "on_the_dopant_percent": 11.0, "minority_spin_over_majority_eV": 0.027}, "gap_between_the_cell's_filled_and_empty_bands_at_the_k_points_run_eV": 1.53, "impurity_bands_in_the_gap": [{"spin": "majority", "mean_eV": 0.13, "range_eV": [-0.28, 0.5], "filled_percent": 100, "on_the_dopant_percent": 35, "on_its_neighbours_percent": 10, "can_hold_electrons": 1}, {"spin": "minority", "mean_eV": 0.18, "range_eV": [-0.27, 0.55], "filled_percent": 100, "on_the_dopant_percent": 35, "on_its_neighbours_percent": 10, "can_hold_electrons": 1}, {"spin": "majority", "mean_eV": 3.22, "range_eV": [2.71, 3.47], "filled_percent": 100, "on_the_dopant_percent": 1, "on_its_neighbours_percent": 38, "can_hold_electrons": 1}, {"spin": "minority", "mean_eV": 5.62, "range_eV": [5.0, 5.91], "filled_percent": 0, "on_the_dopant_percent": 1, "on_its_neighbours_percent": 41, "can_hold_electrons": 1}], "dopant's_own_levels": [{"shell": "p", "lies": "in the gap", "spin": "majority", "mean_eV": 0.02, "range_eV": [-0.78, 0.5], "filled_percent": 100, "on_the_dopant_percent": 33}, {"shell": "p", "lies": "in the gap", "spin": "minority", "mean_eV": 0.07, "range_eV": [-0.76, 0.55], "filled_percent": 100, "on_the_dopant_percent": 33}], "energies_looked_at_eV": [-0.6, 9.3]}, "LAK, a meta-GGA made for gaps and bonding": {"k_mesh": "6×6×6, shifted off Γ", "spin": "It was started with a moment, and the array's moments are all parallel. An edge's level is the two spins' mean.", "outcome": "It gives no free carriers.", "moment_bohr_magnetons": {"cell": 1.0, "in_the_dopant's_sphere": 0.0, "in_its_neighbours'": 0.23}, "undoped_gap_eV": 5.365, "conduction_edge": {"note": "It isn't well defined, since the dopant spreads its weight over levels that lie well apart.", "split_in_the_minority_spin_between": [{"shift_eV": -0.672, "weight_percent": 43}, {"shift_eV": 0.569, "weight_percent": 42}]}, "valence_edge": {"shift_eV": 0.054, "weight_kept_percent": 89, "on_the_dopant_percent": 11.0, "minority_spin_over_majority_eV": 0.023}, "gap_between_the_cell's_filled_and_empty_bands_at_the_k_points_run_eV": 1.403, "impurity_bands_in_the_gap": [{"spin": "majority", "mean_eV": 0.14, "range_eV": [-0.27, 0.5], "filled_percent": 100, "on_the_dopant_percent": 34, "on_its_neighbours_percent": 11, "can_hold_electrons": 1}, {"spin": "minority", "mean_eV": 0.19, "range_eV": [-0.26, 0.55], "filled_percent": 100, "on_the_dopant_percent": 34, "on_its_neighbours_percent": 11, "can_hold_electrons": 1}, {"spin": "majority", "mean_eV": 2.98, "range_eV": [2.45, 3.24], "filled_percent": 100, "on_the_dopant_percent": 1, "on_its_neighbours_percent": 38, "can_hold_electrons": 1}], "dopant's_own_levels": [{"shell": "p", "lies": "in the gap", "spin": "majority", "mean_eV": 0.05, "range_eV": [-0.51, 0.5], "filled_percent": 100, "on_the_dopant_percent": 33}, {"shell": "p", "lies": "in the gap", "spin": "minority", "mean_eV": 0.1, "range_eV": [-0.46, 0.55], "filled_percent": 100, "on_the_dopant_percent": 33}], "energies_looked_at_eV": [-0.6, 8.8]}, "agreement": "The methods agree on the number of free carriers."}, "run_times": ["PBEsol relaxation of a doped cell in VASP, 6 runs (72 atoms): 129 to 318 s each on 8 vCPUs (AMD EPYC, Intel Xeon).", "r²SCAN relaxation of a doped cell in VASP, 3 runs (72 atoms): 802 to 1,334 s each on 32 vCPUs (AMD EPYC, Intel Xeon).", "r²SCAN relaxation of a doped cell in VASP, 2 runs (32 atoms): 584 to 761 s each on 16 vCPUs (AMD EPYC).", "r²SCAN stress of the doped cell in VASP (32 atoms): 750 s on 16 vCPUs (AMD EPYC).", "r²SCAN stress of the undoped cell in VASP (32 atoms): 405 s on 8 vCPUs (AMD EPYC).", "r²SCAN bands of the doped cell in VASP (32 atoms): 465 s on 16 vCPUs (AMD EPYC).", "r²SCAN bands of the undoped cell in VASP (32 atoms): 327 s on 16 vCPUs (AMD EPYC).", "TASK bands of the doped cell in VASP (32 atoms): 605 s on 16 vCPUs (Intel Xeon).", "TASK bands of the undoped cell in VASP (32 atoms): 179 s on 16 vCPUs (AMD EPYC).", "LAK bands of the doped cell in VASP (32 atoms): 328 s on 16 vCPUs (AMD EPYC).", "LAK bands of the undoped cell in VASP (32 atoms): 255 s on 16 vCPUs (AMD EPYC).", "HSE06 bands of the doped cell in VASP (32 atoms): 1,612 s on 32 vCPUs (AMD EPYC).", "HSE06 bands of the undoped cell in VASP (32 atoms): 705 s on 32 vCPUs (AMD EPYC)."]}